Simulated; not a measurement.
{"conductor": "RuAl (CsCl type)", "boundary": "Σ25 (430)[001] symmetric tilt boundary", "disorientation_deg": 16.3, "series": ["The resistance of grain boundaries in RuAl (CsCl type): symmetric tilt about [001]", "The resistance of the Σ25 (430)[001] symmetric tilt boundary in cubic conductors"], "method": "Landauer transmission at zero bias between two semi-infinite perfect crystals, from plane-wave PAW DFT in our DFT code, in r²SCAN, PBEsol and LDA, all on one structure. The junction's potential comes from a slab of 180 atoms, with about 15 Å or more of each crystal, k-points that span 38 Å or more, a Gaussian smearing of 0.1 eV and no search for lower electronic states. The program then solved that slab again with Fermi–Dirac occupations at 300 K, on k-points that it chose for an error of 1% in the resistance (144 inequivalent ones in r²SCAN, where the table of runs counts the first run's). Each crystal's potential comes from a bulk run of its own. The plane waves fade out smoothly around 450 eV in r²SCAN, 360 eV in PBEsol and 450 eV in LDA. The conductance per area, G, is averaged over the electrons' energies at 300 K, with the atoms at rest, and is summed over 261 inequivalent k-points in r²SCAN, which the program refined. With G₁ and G₂ the perfect crystals' ballistic conductances, the specific resistance is 1/G − (1/G₁ + 1/G₂)/2, a formula that takes the arriving electrons' directions to be randomised. G is both spins' sum, as if they mixed freely in the crystals. 1 fΩ m² is 10⁻¹⁵ Ω m².", "structure_found_by": "The clean boundary is flat, ordered and at 0 K. 828 trials on interatomic potentials, ranked by the learned potential PET-MAD, proposed its forms, at the crystal's own composition. r²SCAN relaxed the best in a periodic bicrystal, whose boundaries are about 12 Å apart, and this is the lowest that ended soundly, or the simplest that ties with it. It was then set between two perfect crystals at r²SCAN's lattice, which were held at the offset of that bicrystal's grains, and r²SCAN relaxed the 24 Å between them again, in a slab with about 7 Å or more of each.", "tests": "On 15 ordered grain boundaries in 11 conductors, 25 Å of each crystal in the slab changed the resistance by at most 0.5%. Relaxing a region about 10 Å thicker around each of those boundaries changed its resistance by at most 2%. As a second code, SIESTA with TBtrans repeated 200 of our smaller ordered boundaries in PBEsol, on the same structures and by the same formula. Of those, 95 had a guest, and 183 were drawn at random. It gave no result on 2 more. Our DFT code's whole resistance differed from SIESTA's by a median 1.3%, and by at most 20%.", "lab_check": "We found no usable measurement of the resistance of a boundary or fault in such a compound. On elemental metals' clean boundaries this method missed its lab check, as in earlier studies, since real polycrystals resisted up to several times as much.", "doubts": ["Some of these results are doubtful; see the notes after them."], "results": {"r²SCAN": {"specific_resistance_fOhm_m2": 0.849, "conductance_per_fOhm_m2": 0.6309, "perfect_crystal's_ballistic_conductance_per_fOhm_m2": 1.36, "percent_of_channels_reflected": 53.5, "specific_resistance_by_spin_fOhm_m2": {"up": 1.75, "down": 1.65}, "program's_estimate_of_the_k_sum's_error_in_the_conductance_percent": 0.9}, "PBEsol": {"specific_resistance_fOhm_m2": 0.807, "conductance_per_fOhm_m2": 0.6483, "perfect_crystal's_ballistic_conductance_per_fOhm_m2": 1.36, "percent_of_channels_reflected": 52.3, "specific_resistance_by_spin_fOhm_m2": {"up": 1.62, "down": 1.62}, "program's_estimate_of_the_k_sum's_error_in_the_conductance_percent": 0.9}, "LDA": {"specific_resistance_fOhm_m2": 0.803, "conductance_per_fOhm_m2": 0.6499, "perfect_crystal's_ballistic_conductance_per_fOhm_m2": 1.36, "percent_of_channels_reflected": 52.2, "specific_resistance_by_spin_fOhm_m2": {"up": 1.61, "down": 1.61}, "program's_estimate_of_the_k_sum's_error_in_the_conductance_percent": 0.9}}, "range_across_methods_as_percent_of_their_mean": 5.5, "resistivity_that_one_such_boundary_across_a_line_every_10_nm_would_add_uOhm_cm": {"r²SCAN": 8.49, "PBEsol": 8.07, "LDA": 8.03}, "copper_calculated_likewise": {"boundary": "Σ5 (210)[001] symmetric tilt boundary", "specific_resistance_fOhm_m2": {"r²SCAN": 0.142, "PBEsol": 0.14, "LAK": 0.146}, "this_boundary's_over_that": {"r²SCAN": 6.0, "PBEsol": 5.8}}, "the_boundary": {"about": "In r²SCAN, for the clean boundary in the periodic bicrystal. A bond joins unlike atoms within 3.23 Å. An atom is disturbed if its neighbours lie, as a root mean square, over a tenth of the shortest bond from their places in either grain. The grains are distorted even in their middles, so the bicrystal's two boundaries interact. ", "lattice_constants_A": [2.983, 2.983, 2.983], "energy_J_m2": 1.488, "excess_volume_A3_per_A2": 0.27, "repeat's_area_A2": 44.5, "the_boundary's_plane_is": "no mirror or glide plane", "disturbed_atoms_per_nm2": 29.2, "net_bonds_missing_per_nm2": 9.0, "shortest_distances_A": {"bicrystal": {"Al–Al": 2.65, "Al–Ru": 2.4, "Ru–Ru": 2.36}, "bulk": {"Al–Al": 2.98, "Al–Ru": 2.58, "Ru–Ru": 2.98}}}, "its_electrons": {"method": "r²SCAN", "percent_reflected_at_0.15_eV_below_the_Fermi_level_at_it_and_0.15_eV_above": [51, 54, 54], "least_and_most_Bader_charge_e": {"between_the_crystals": {"Al": [1.8, 2.15], "Ru": [-2.5, -1.32]}, "in_the_lower_crystal": {"Ru": -2.12, "Al": 2.12}}, "least_and_most_moment_muB": {"Al": [0.0, 0.0], "Ru": [-0.36, 0.42]}}, "structure": {"repeat_in_the_plane_A": [[2.983, 0.0, 0.0], [0.0, 14.9152, 0.0]], "lower_crystal": {"fills_the_heights_below_A": 0.239, "vectors_A": [[2.983, 0.0, 0.0], [0.0, 14.9152, 0.0], [0.0, 4.1762, 0.5966]], "atoms_A": [["Ru", 1.492, 5.477, 6.056], ["Al", 2.983, 5.179, 8.144]]}, "atoms_between_A": [["Al", 0.0, 10.549, 0.384], ["Ru", 1.492, 12.641, 0.683], ["Al", 0.0, 14.734, 0.97], ["Ru", 1.492, 1.906, 1.291], ["Al", 0.0, 3.986, 1.602], ["Ru", 1.492, 6.065, 1.888], ["Al", 0.0, 8.161, 2.174], ["Ru", 1.492, 10.255, 2.465], ["Al", 0.0, 12.35, 2.765], ["Ru", 1.492, 14.453, 3.045], ["Al", 0.0, 1.617, 3.395], ["Ru", 1.492, 3.694, 3.714], ["Al", 0.0, 5.779, 3.99], ["Ru", 1.492, 7.868, 4.255], ["Al", 0.0, 9.969, 4.543], ["Ru", 1.492, 12.068, 4.844], ["Al", 0.0, 14.165, 5.093], ["Ru", 1.492, 1.331, 5.502], ["Al", 0.0, 3.388, 5.853], ["Ru", 1.492, 5.466, 6.085], ["Al", 0.0, 7.571, 6.328], ["Ru", 1.492, 9.676, 6.615], ["Al", 0.0, 11.751, 6.921], ["Ru", 1.492, 13.882, 7.152], ["Al", 0.0, 1.018, 7.645], ["Ru", 1.492, 3.052, 7.996], ["Al", 0.0, 5.157, 8.183], ["Ru", 1.492, 7.262, 8.395], ["Al", 0.0, 9.379, 8.646], ["Ru", 1.492, 11.486, 9.048], ["Al", 0.0, 13.51, 9.073], ["Ru", 1.492, 0.637, 9.857], ["Al", 0.0, 2.709, 10.228], ["Ru", 1.492, 4.789, 10.305], ["Al", 0.0, 6.939, 10.391], ["Ru", 1.492, 9.154, 10.713], ["Al", 0.0, 11.3, 11.108], ["Ru", 1.492, 13.521, 11.155], ["Ru", 1.492, 2.361, 12.434], ["Ru", 1.492, 6.569, 12.446], ["Al", 0.0, 4.456, 12.465], ["Al", 0.0, 8.557, 12.494], ["Al", 0.0, 0.284, 12.819], ["Ru", 1.492, 12.913, 13.424], ["Al", 0.0, 10.937, 14.045], ["Ru", 1.492, 8.889, 14.341], ["Al", 0.0, 6.725, 14.525], ["Ru", 1.492, 4.628, 14.592], ["Al", 0.0, 2.534, 14.682], ["Ru", 1.492, 0.461, 14.992], ["Al", 0.0, 13.352, 15.565], ["Ru", 1.492, 11.276, 16.016], ["Al", 0.0, 9.167, 16.371], ["Ru", 1.492, 7.033, 16.56], ["Al", 0.0, 4.93, 16.724], ["Ru", 1.492, 2.837, 16.892], ["Al", 0.0, 0.792, 17.177], ["Ru", 1.492, 13.664, 17.637], ["Al", 0.0, 11.566, 18.059], ["Ru", 1.492, 9.45, 18.377], ["Al", 0.0, 7.336, 18.617], ["Ru", 1.492, 5.229, 18.836], ["Al", 0.0, 3.15, 19.041], ["Ru", 1.492, 1.094, 19.359], ["Al", 0.0, 13.938, 19.737], ["Ru", 1.492, 11.861, 20.097], ["Al", 0.0, 9.754, 20.416], ["Ru", 1.492, 7.639, 20.681], ["Al", 0.0, 5.545, 20.933], ["Ru", 1.492, 3.461, 21.187], ["Al", 0.0, 1.388, 21.487], ["Ru", 1.492, 14.232, 21.831], ["Al", 0.0, 12.141, 22.166], ["Ru", 1.492, 10.039, 22.462], ["Al", 0.0, 7.94, 22.752], ["Ru", 1.492, 5.84, 23.028], ["Al", 0.0, 3.76, 23.304], ["Ru", 1.492, 1.682, 23.61], ["Al", 0.0, 14.515, 23.924], ["Ru", 1.492, 12.428, 24.236]], "upper_crystal": {"fills_the_heights_above_A": 24.375, "vectors_A": [[-2.983, 0.0, 0.0], [0.0, -14.9152, 0.0], [0.0, -4.1762, 0.5966]], "atoms_A": [["Ru", 1.492, 9.438, 18.259], ["Al", 0.0, 9.736, 20.348]]}}, "notes_on_the_results": {"doubts": ["The bicrystal in which it was searched was distorted even in its grains' middles, so thicker grains may have another form.", "In PBEsol and LDA: the program warned of lost moment."]}, "run_times": ["r²SCAN relaxation between two leads, in our DFT code (126 atoms): 36 s on one H200.", "r²SCAN transmission in our DFT code (180 atoms): 908 s on one H200.", "PBEsol transmission in our DFT code (180 atoms): 411 s on one H200.", "LDA transmission in our DFT code (180 atoms): 554 s on one H200."]}